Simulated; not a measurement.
{"formula": "Nb2AlC", "space_group": "P6_3/mmc", "property": "formation and cohesive energy", "units": {"formation energy": "eV per atom", "cohesive energy": "eV per atom"}, "notes": ["These energies are for 0 K, without zero-point motion, and without spin–orbit coupling unless their method names it.", "The starting structure is a calculated one from the Materials Project, with 8 atoms in the primitive cell.", "A method without structure_from relaxed the crystal itself. Its time sums all of its runs on this crystal, with any search of magnetic orders. A method with structure_from starts from that ground state, whose runs its time leaves out, and so does one with relaxed_again_from, which then relaxes the crystal by its own method. Runs on elements and free atoms, which many crystals share, are mostly left out too. Machines differ, so like runs' times can differ severalfold. K-points are counted before symmetry."], "calculated": {"the local density approximation": [{"method": "LDA", "program": "our DFT code", "notes": ["Its PAW files were made for PBE, and in tests two programs' LDA formation energies typically differed by 0.01 eV per atom, and by 0.02 in oxides."], "values": {"formation energy": -0.579}, "vCPU_hours": 0.15, "longest_run": "Our DFT code, LDA relaxation (8 atoms, 1,024 k-points, 4 steps): 35 s on 4 vCPUs (Intel Xeon)"}], "GGAs": [{"method": "BLYP", "program": "our DFT code", "values": {"formation energy": -0.496}, "vCPU_hours": 0.12, "longest_run": "Our DFT code, BLYP single point with band energies (8 atoms, 432 k-points, bands at 164 k-points): 33 s on 4 vCPUs (Intel Xeon)"}, {"method": "PBE", "program": "our DFT code", "values": {"formation energy": -0.543}, "vCPU_hours": 0.11, "longest_run": "Our DFT code, PBE relaxation (8 atoms, 1,024 k-points, 4 steps): 17 s on 4 vCPUs (Intel Xeon)"}, {"method": "PBEsol", "program": "our DFT code", "values": {"formation energy": -0.579}, "vCPU_hours": 0.14, "longest_run": "Our DFT code, PBEsol relaxation (8 atoms, 1,024 k-points, 4 steps): 35 s on 4 vCPUs (Intel Xeon)"}, {"method": "revPBE", "program": "our DFT code", "values": {"formation energy": -0.53}, "vCPU_hours": 0.14, "longest_run": "Our DFT code, revPBE single point with band energies (8 atoms, 507 k-points, bands at 164 k-points): 27 s on 4 vCPUs (Intel Xeon)"}, {"method": "RPBE", "program": "our DFT code", "values": {"formation energy": -0.526}, "vCPU_hours": 0.11, "longest_run": "Our DFT code, RPBE single point (8 atoms, 363 k-points, spin-polarised, light settings): 17 s on 4 vCPUs (Intel Xeon)"}], "GGAs with dispersion forces": [{"method": "BEEF-vdW", "program": "VASP 6.6.1", "values": {"formation energy": -0.526}}, {"method": "optB86b-vdW", "program": "VASP 6.6.1", "values": {"formation energy": -0.574}}, {"method": "optB88-vdW", "program": "VASP 6.6.1", "values": {"formation energy": -0.558}}, {"method": "PBE+D3", "program": "our DFT code", "values": {"formation energy": -0.541}, "vCPU_hours": 0.083, "longest_run": "Our DFT code, PBE+D3 single point (8 atoms, 1,024 k-points): 14 s on 4 vCPUs (Intel Xeon)"}, {"method": "rev-vdW-DF2", "program": "VASP 6.6.1", "values": {"formation energy": -0.571}}, {"method": "revPBE+D3", "program": "our DFT code", "values": {"formation energy": -0.536}, "vCPU_hours": 0.11, "longest_run": "Our DFT code, revPBE+D3 single point with band energies (8 atoms, 507 k-points, bands at 164 k-points): 31 s on 4 vCPUs (Intel Xeon)"}, {"method": "rVV10", "program": "VASP 6.6.1", "values": {"formation energy": -0.484}}, {"method": "vdW-DF-cx", "program": "VASP 6.6.1", "values": {"formation energy": -0.587}}, {"method": "vdW-DF2", "program": "VASP 6.6.1", "values": {"formation energy": -0.448}}, {"method": "vdW-DF3-opt2", "program": "VASP 6.6.1", "values": {"formation energy": -0.574}}], "meta-GGAs": [{"method": "LAK", "program": "VASP 6.6.1", "values": {"formation energy": -0.578}}, {"method": "MS2", "program": "VASP 6.6.1", "values": {"formation energy": -0.553}}, {"method": "OFR2", "program": "VASP 6.6.1", "notes": ["In our tests this functional took one or more elements, which it isn't run on, to energies that seem too low by over 0.1 eV per atom. A compound could do the same."], "values": {"formation energy": -0.602}}, {"method": "revTPSS", "program": "VASP 6.6.1", "notes": ["In our tests this functional took one or more elements, which it isn't run on, to energies that seem too low by over 0.1 eV per atom. A compound could do the same."], "values": {"formation energy": -0.595}}, {"method": "r²SCAN", "program": "our DFT code", "values": {"formation energy": -0.596, "cohesive energy": 6.61}, "vCPU_hours": 0.063, "longest_run": "Our DFT code, r²SCAN single point (8 atoms, 128 k-points, spin-polarised): 11 s on 4 vCPUs (AMD EPYC 7R43)"}, {"method": "r²SCAN", "program": "VASP 6.6.1", "values": {"formation energy": -0.599, "cohesive energy": 6.61}}, {"method": "r²SCAN+D3", "program": "our DFT code", "values": {"formation energy": -0.593}, "vCPU_hours": 0.12, "longest_run": "Our DFT code, r²SCAN+D3 single point with band energies (8 atoms, 507 k-points, bands at 164 k-points): 37 s on 4 vCPUs (Intel Xeon)"}, {"method": "r²SCAN+D4", "program": "our DFT code", "values": {"formation energy": -0.606}, "vCPU_hours": 0.14, "longest_run": "Our DFT code, r²SCAN+D4 relaxation (8 atoms, 432 k-points, 5 steps): 25 s on 4 vCPUs (Intel Xeon)"}, {"method": "r²SCAN+rVV10", "program": "our DFT code", "values": {"formation energy": -0.604, "cohesive energy": 6.85}, "vCPU_hours": 0.11, "longest_run": "Our DFT code, r²SCAN+rVV10 single point (8 atoms, 128 k-points, spin-polarised): 22 s on 4 vCPUs (Intel Xeon)"}, {"method": "r²SCAN-L", "program": "VASP 6.6.1", "notes": ["In our tests this functional took one or more elements, which it isn't run on, to energies that seem too low by over 0.1 eV per atom. A compound could do the same."], "values": {"formation energy": -0.564}}, {"method": "SCAN", "program": "VASP 6.6.1", "values": {"formation energy": -0.587}}], "hybrid functionals": [{"method": "B3LYP", "program": "our DFT code", "values": {"formation energy": -0.613}, "vCPU_hours": 1.4, "longest_run": "Our DFT code, B3LYP single point (8 atoms, 128 k-points, spin-polarised): 1.9 min on 16 vCPUs (AMD EPYC)"}, {"method": "HSE06", "program": "our DFT code", "values": {"formation energy": -0.66}, "vCPU_hours": 0.83, "longest_run": "Our DFT code, HSE06 relaxation (8 atoms, 128 k-points, 5 steps): 59 s on 16 vCPUs (AMD EPYC)"}, {"method": "HSE06+D3", "program": "our DFT code", "values": {"formation energy": -0.647}, "vCPU_hours": 0.94, "longest_run": "Our DFT code, HSE06+D3 relaxation (8 atoms, 128 k-points, 6 steps): 1.8 min on 16 vCPUs (Intel Xeon)"}, {"method": "HSEsol", "program": "our DFT code", "values": {"formation energy": -0.681}, "vCPU_hours": 1.4, "longest_run": "Our DFT code, HSEsol relaxation (8 atoms, 128 k-points, 6 steps): 2.3 min on 16 vCPUs (AMD EPYC)"}, {"method": "PBE0", "program": "our DFT code", "values": {"formation energy": -0.683}, "vCPU_hours": 1.3, "longest_run": "Our DFT code, PBE0 relaxation (8 atoms, 128 k-points, 7 steps): 1.9 min on 16 vCPUs (Intel Xeon)"}, {"method": "r²SCAN0", "program": "our DFT code", "values": {"formation energy": -0.701}, "vCPU_hours": 1.4, "longest_run": "Our DFT code, r²SCAN0 relaxation (8 atoms, 128 k-points, 5 steps): 1.9 min on 16 vCPUs (Intel Xeon)"}, {"method": "r²SCANh", "program": "our DFT code", "values": {"formation energy": -0.639}, "vCPU_hours": 1.6, "longest_run": "Our DFT code, r²SCANh relaxation (8 atoms, 128 k-points, 6 steps): 3.5 min on 16 vCPUs (AMD EPYC)"}]}, "without_a_value": [{"methods": ["AM05 in VASP"], "why": "It ran, and gave no value of this that we count. Its report says: Elemental C couldn't be calculated in AM05, so there is no formation energy."}]}